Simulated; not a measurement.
{"formula": "Mg2FeAsO6", "space_group": "R3", "property": "effective masses", "method": {"name": "r²SCAN+U without spin–orbit coupling or phonons, as the bare bands' conductivity masses, averaged over each edge's carriers at 300 K", "program": "The DFT code and BoltzTraP2 26.3.1"}, "notes": ["A carrier's mass is the harmonic mean over directions.", "The distance to the next band is the least at one k-point, among the states within 0.1 eV of the edge.", "The masses are averaged over magnetic domains.", "The moments are held in their order, which a real crystal may have lost at 300 K. Another order, even of nearly the same energy, can halve or double a heavy mass.", "These masses can depend strongly on the U, and with the same U two codes differed by a quarter in one of our tests. Real carriers in such a crystal may hop as small polarons, which are left out.", "The remaining notes are on the crystal's structure and ground state.", "In our tests on oxides, the gap in r²SCAN with a U missed measured ones by 0.5 eV on average, and was about as often too wide as too narrow.", "r²SCAN+U can choose the wrong magnetic order, or give one to a crystal that really has none."], "caution": "Some of these results are doubtful; see the notes after them.", "structure": {"cell": {"a": 5.029, "c": 13.403}, "sites": [["Mg", "3a", 0, 0, 0], ["Mg", "3a", 0, 0, 0.493], ["Fe", "3a", 0, 0, 0.2126], ["As", "3a", 0, 0, 0.7026], ["O", "9b", 0.0042, 0.3775, 0.4366], ["O", "9b", 0.0551, 0.6867, 0.2775]], "relaxed_in": "r²SCAN+U (U = 2.5 eV on Fe)", "starting_structure": "a calculated one from the Alexandria database"}, "values": {"electron_mass_mₑ": 4.3, "electron_masses_by_direction_mₑ": {"in the ab plane": 4.1, "along c": 4.8}, "electron_density_of_states_mass_mₑ": 4.0, "effective_density_of_conduction_states_at_300_K_per_cm3": 2e+20, "distance_to_the_next_conduction_band_of_its_spin_eV": 0.16, "hole_mass_mₑ": 6.0, "hole_masses_by_direction_mₑ": {"in the ab plane": 6.2, "along c": 5.5}, "hole_density_of_states_mass_mₑ": 8.3, "effective_density_of_valence_states_at_300_K_per_cm3": 6e+20, "distance_to_the_next_valence_band_of_its_spin_eV": 0.01}, "ground_state": {"method": "r²SCAN+U", "program": "dft", "energy_above_hull_meV_per_atom": 80, "magnetic_order": "antiferromagnetic"}, "notes_on_the_results": {"notes": ["The magnetic cell is twice as large as the crystal's primitive cell. That folds the bands, so the next band can be the same one, brought from another wavevector."], "on_the_method": {"known_error": "We have no test on magnets or on bands as narrow as its electrons' and holes', whose masses depend strongly on the functional and the U, and whose real carriers often hop as small polarons."}}, "run_times": {"this_property": ["r²SCAN+U single point with band energies, 6 runs (20 atoms, 216 k-points, spin-polarised): from 39 s (bands at 1 k-point) to 2.1 min (bands at 308 k-points) on 16 vCPUs (AMD EPYC), summing to 8.4 min.", "BoltzTraP2, band interpolation and Boltzmann transport (20 atoms, 12 bands, 470 irreducible k-points): 10 s on 4 vCPUs (Intel Xeon).", "Together these used 2.2 vCPU-hours."]}}